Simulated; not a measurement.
{"material": "LaZn₅ on AlSb(001)", "family": "metallic compounds on III–V and II–VI semiconductors", "design": {"semiconductor": "AlSb", "face": "(001)", "contact": "LaZn5"}, "name": "LaZn₅ on AlSb(001)", "semiconductor": "AlSb", "semiconductor_face": "(001)", "contact": "LaZn5", "contact_structure": "relaxed from COD 2233312", "contact_space_group": "P6/mmm", "spin": "none, so any magnetic order is left out", "terminating_element": null, "segregated_element": null, "method": "Periodic cells of alternating semiconductor and contact, each with two interfaces and its own orientation of the contact, which takes the strain. The learned potential PET-MAD chose each cell's endings and arrangement. Our DFT code then relaxed all but the semiconductor's middle in r²SCAN (PAW, 480 eV). A barrier joins r²SCAN's Fermi level to the bulk's HSE06 band edges through the electrostatic potential in that middle, with spin–orbit coupling in the valence edge. It and the interface energy are means of the cell's two interfaces. The interface energy is against the bulk semiconductor and the strained contact, whose strain energy is the learned potential's, at the chemical potentials given, which are in the middle of any range that is left free, and against the pure element for any added atoms. That with no reservoir has each cell at the potentials that favour it least, of those that the two crystals allow. A relaxation has settled once its forces are under 0.12 eV/Å and the next step promises under 0.03 eV, or once they are under 0.35 eV/Å and two steps have gained under 0.03 eV.", "check_against_measurements": {"summary": "This method failed its comparison with measurements on such contacts. Against 47 published barriers of cleanly laid contacts on III–V crystals, nearly all pure metals and two on an antimony-covered face, it was 0.30 eV off (root mean square), and 0.19 eV too low on average. The difference between two contacts on one crystal was 0.22 eV off, which is worse than the 0.17 eV of predicting none, though the difference between two semiconductors under one metal did beat that. These compounds, the ordered alloys and interface energies are unchecked. So these values are this method's, and aren't known to be a real contact's.", "properties": {}}, "notes": ["every interface is clean and at 0 K; the search lets the outer 3 to 4 Å of each crystal mix, which for a reactive metal can take up most or all of the contact, as that may be only 11 Å thick", "the search is short and can miss the lowest arrangement, and the barriers have no image lowering or band bending", "the k-mesh is shifted to leave out the zone's centre, so states at a band's very edge aren't sampled; a negative barrier means that the Fermi level lies in the band, and its size is rough", "VASP supplied the band edges' small steps from the k-mesh to the true extrema, and the spin–orbit shift"], "caution": "Some of these results are doubtful; see the notes after them.", "electron_barrier_eV": 0.56, "hole_barrier_eV": 1.02, "hse06_band_gap_eV": 1.57, "interface_energy_J_per_m2": 0.14, "interface_energy_with_no_reservoir_J_per_m2": 0.66, "values_are": "means over the cells", "cells_without_a_result": 0, "barrier_standard_error_eV": 0.11, "barrier_standard_error_is": "from the difference between a cell's two interfaces", "chemical_potentials_against_the_elements_eV": {"Al": -0.27, "Sb": -0.27, "La": -1.05, "Zn": -0.21}, "cells": [{"contact_face": "(11-20)", "contact_strains_percent": [4.0, -7.0], "area_angstrom2": 76.4, "formula": "Al28La14Sb32Zn51", "electron_barrier_eV": 0.47, "hole_barrier_eV": 1.1, "interface_energy_J_per_m2": 0.01, "rough_electron_barriers_at_the_semiconductors_upper_and_lower_faces_from_the_field_in_its_middle_eV": [0.57, 0.36], "k_mesh": [4, 4, 1], "largest_force_eV_per_angstrom": 0.076, "relaxation_settled": true, "thickest_mixed_layer_angstrom": 0.0, "contact_atoms": 65, "contact_atoms_over_3.6_angstrom_from_the_semiconductors": 49, "structure_from_the_learned_potential": {"lattice_angstrom": [[8.74, 0.0, 0.0], [0.0, 8.74, 0.0], [-4.311, -2.191, 39.175]], "species": ["La", "La", "Zn", "Zn", "Zn", "Zn", "Zn", "Zn", "Zn", "Zn", "Zn", "Zn", "Zn", "Zn", "La", "La", "La", "Sb", "Sb", "Sb", "Sb", "Al", "Al", "Al", "Al", "Sb", "Sb", "Sb", "Sb", "Al", "Al", "Al", "Al", "Sb", "Sb", "Sb", "Sb", "Al", "Al", "Al", "Al", "Sb", "Sb", "Sb", "Sb", "Al", "Al", "Al", "Al", "Sb", "Sb", "Sb", "Sb", "Al", "Al", "Al", "Al", "Sb", "Sb", "Sb", "Sb", "Al", "Al", "Al", "Al", "Sb", "Sb", "Sb", "Sb", "Al", "Al", "Al", "Al", "Sb", "Sb", "Sb", "Sb", "La", "La", "La", "Zn", "Zn", "Zn", "Zn", "Zn", "Zn", "Zn", "Zn", "Zn", "Zn", "Zn", "Zn", "Zn", "La", "La", "Zn", "Zn", "Zn", "Zn", "Zn", "Zn", "La", "La", "Zn", "Zn", "Zn", "Zn", "Zn", "Zn", "Zn", "Zn", "Zn", "Zn", "La", "La", "Zn", "Zn", "Zn", "Zn", "Zn", "Zn", "Zn", "Zn", "Zn", "Zn"], "cartesian_positions_angstrom": [[-0.005, 6.56, -14.513], [4.368, 6.562, -14.405], [2.189, 2.194, -14.184], [6.539, 2.194, -14.187], [4.366, 0.794, -14.171], [4.365, 3.591, -14.165], [-0.005, 0.784, -14.102], [8.733, 3.598, -14.097], [6.588, 8.561, -13.01], [2.144, 8.564, -13.009], [6.585, 4.56, -13.005], [2.142, 4.56, -13.008], [3.126, 6.564, -11.637], [5.605, 6.56, -11.634], [4.365, 2.189, -11.433], [8.737, 2.192, -11.383], [8.738, 6.564, -11.072], [2.21, 4.33, -10.112], [6.532, 0.047, -10.111], [2.208, 0.045, -10.109], [6.534, 4.329, -10.113], [8.74, 0.057, -8.491], [0.003, 4.313, -8.494], [4.373, 4.375, -8.481], [4.371, 8.734, -8.477], [4.371, 6.554, -6.964], [4.371, 2.186, -6.957], [0.001, 6.554, -7.019], [0.0, 2.185, -6.928], [6.555, 2.185, -5.408], [6.555, 6.555, -5.408], [2.185, 2.185, -5.408], [2.185, 6.555, -5.408], [6.555, 4.37, -3.863], [6.555, 0.0, -3.863], [2.185, 4.37, -3.863], [2.185, 0.0, -3.863], [0.0, 0.0, -2.318], [0.0, 4.37, -2.318], [4.37, 0.0, -2.318], [4.37, 4.37, -2.318], [0.0, 2.185, -0.772], [0.0, 6.555, -0.772], [4.37, 2.185, -0.772], [4.37, 6.555, -0.772], [2.185, 6.555, 0.772], [2.185, 2.185, 0.772], [6.555, 6.555, 0.772], [6.555, 2.185, 0.772], [2.185, 0.0, 2.318], [2.185, 4.37, 2.318], [6.555, 0.0, 2.318], [6.555, 4.37, 2.318], [4.37, 4.37, 3.863], [4.37, 0.0, 3.863], [0.0, 4.37, 3.863], [0.0, 0.0, 3.863], [4.37, 6.555, 5.408], [4.37, 2.185, 5.408], [0.0, 6.555, 5.408], [0.0, 2.185, 5.408], [6.554, 2.202, 6.918], [6.554, 6.537, 6.922], [2.184, 2.151, 6.948], [2.184, 6.587, 6.951], [2.208, 4.366, 8.444], [6.55, 0.003, 8.437], [6.58, 4.367, 8.48], [2.175, 0.002, 8.596], [4.375, 4.364, 9.988], [0.048, 4.364, 9.99], [4.464, 0.006, 10.056], [8.626, 0.007, 10.064], [8.641, 6.478, 11.603], [4.417, 6.481, 11.61], [8.647, 2.266, 11.634], [4.42, 2.259, 11.632], [2.171, 8.735, 12.526], [6.528, 4.375, 13.185], [2.174, 4.385, 13.105], [4.511, 7.288, 14.115], [4.511, 1.422, 14.136], [8.68, 7.188, 14.128], [8.68, 1.537, 14.171], [6.641, 8.717, 14.356], [2.218, 1.793, 15.322], [2.216, 6.863, 15.341], [6.588, 2.126, 15.546], [6.586, 6.575, 15.562], [4.344, 5.506, 15.865], [0.078, 5.463, 15.915], [4.325, 3.084, 16.039], [0.106, 3.036, 16.212], [0.042, 8.676, 16.79], [4.422, 8.696, 16.806], [2.226, 4.382, 16.652], [6.578, 4.36, 16.758], [2.245, 6.568, 17.978], [6.602, 6.546, 18.108], [2.24, 2.155, 17.94], [6.606, 2.173, 18.088], [0.07, 4.38, 19.175], [4.394, 4.373, 19.136], [2.236, 8.741, 19.41], [6.599, 8.738, 19.47], [0.054, 1.398, 19.504], [4.413, 1.396, 19.536], [0.054, 7.341, 19.532], [4.414, 7.339, 19.556], [2.227, 2.22, 20.706], [6.61, 2.223, 20.743], [2.23, 6.535, 20.727], [6.609, 6.53, 20.761], [0.056, 8.747, 22.243], [4.423, 8.745, 22.3], [2.232, 4.371, 22.133], [6.609, 4.371, 22.158], [0.056, 5.756, 21.997], [4.414, 5.753, 21.955], [0.057, 2.995, 21.991], [4.415, 2.994, 21.948], [2.238, 6.593, 23.468], [6.605, 6.596, 23.471], [2.239, 2.152, 23.463], [6.606, 2.149, 23.466]]}, "structure_relaxed_in_r2scan": {"lattice_angstrom": [[8.74, 0.0, 0.0], [0.0, 8.74, 0.0], [-4.314, -2.194, 39.355]], "species": ["La", "La", "Zn", "Zn", "Zn", "Zn", "Zn", "Zn", "Zn", "Zn", "Zn", "Zn", "Zn", "Zn", "La", "La", "La", "Sb", "Sb", "Sb", "Sb", "Al", "Al", "Al", "Al", "Sb", "Sb", "Sb", "Sb", "Al", "Al", "Al", "Al", "Sb", "Sb", "Sb", "Sb", "Al", "Al", "Al", "Al", "Sb", "Sb", "Sb", "Sb", "Al", "Al", "Al", "Al", "Sb", "Sb", "Sb", "Sb", "Al", "Al", "Al", "Al", "Sb", "Sb", "Sb", "Sb", "Al", "Al", "Al", "Al", "Sb", "Sb", "Sb", "Sb", "Al", "Al", "Al", "Al", "Sb", "Sb", "Sb", "Sb", "La", "La", "La", "Zn", "Zn", "Zn", "Zn", "Zn", "Zn", "Zn", "Zn", "Zn", "Zn", "Zn", "Zn", "Zn", "La", "La", "Zn", "Zn", "Zn", "Zn", "Zn", "Zn", "La", "La", "Zn", "Zn", "Zn", "Zn", "Zn", "Zn", "Zn", "Zn", "Zn", "Zn", "La", "La", "Zn", "Zn", "Zn", "Zn", "Zn", "Zn", "Zn", "Zn", "Zn", "Zn"], "cartesian_positions_angstrom": [[-0.006, 6.56, -14.624], [4.363, 6.562, -14.446], [2.178, 2.194, -14.23], [6.552, 2.195, -14.221], [4.363, 0.821, -14.185], [4.362, 3.564, -14.182], [-0.005, 0.794, -14.1], [8.735, 3.59, -14.098], [6.555, 8.58, -13.088], [2.173, 8.571, -13.092], [6.555, 4.546, -13.084], [2.173, 4.554, -13.089], [3.133, 6.564, -11.636], [5.602, 6.565, -11.636], [4.368, 2.192, -11.468], [8.739, 2.192, -11.372], [8.74, 6.561, -11.222], [2.187, 4.351, -10.083], [6.552, 0.033, -10.085], [2.186, 0.033, -10.084], [6.551, 4.351, -10.086], [8.741, 0.042, -8.473], [0.0, 4.335, -8.475], [4.369, 4.402, -8.5], [4.369, 8.718, -8.501], [4.37, 6.559, -6.946], [4.371, 2.189, -6.965], [-0.0, 6.558, -6.963], [-0.001, 2.188, -6.912], [6.555, 2.185, -5.408], [6.555, 6.555, -5.408], [2.185, 2.185, -5.408], [2.185, 6.555, -5.408], [6.555, 4.37, -3.863], [6.555, 0.0, -3.863], [2.185, 4.37, -3.863], [2.185, 0.0, -3.863], [0.0, 0.0, -2.318], [0.0, 4.37, -2.318], [4.37, 0.0, -2.318], [4.37, 4.37, -2.318], [0.0, 2.185, -0.772], [0.0, 6.555, -0.772], [4.37, 2.185, -0.772], [4.37, 6.555, -0.772], [2.185, 6.555, 0.772], [2.185, 2.185, 0.772], [6.555, 6.555, 0.772], [6.555, 2.185, 0.772], [2.185, 0.0, 2.318], [2.185, 4.37, 2.318], [6.555, 0.0, 2.318], [6.555, 4.37, 2.318], [4.37, 4.37, 3.863], [4.37, 0.0, 3.863], [0.0, 4.37, 3.863], [0.0, 0.0, 3.863], [4.37, 6.555, 5.408], [4.37, 2.185, 5.408], [0.0, 6.555, 5.408], [0.0, 2.185, 5.408], [6.556, 2.214, 6.931], [6.556, 6.526, 6.932], [2.185, 2.148, 6.959], [2.185, 6.592, 6.962], [2.199, 4.368, 8.423], [6.552, 0.001, 8.41], [6.573, 4.369, 8.49], [2.178, 0.002, 8.581], [4.347, 4.363, 9.992], [0.058, 4.363, 10.0], [4.478, -0.0, 10.043], [8.617, 0.001, 10.051], [8.633, 6.488, 11.582], [4.432, 6.49, 11.583], [8.627, 2.247, 11.597], [4.438, 2.243, 11.592], [2.174, 8.742, 12.462], [6.541, 4.363, 13.222], [2.184, 4.362, 13.172], [4.506, 7.317, 14.089], [4.514, 1.397, 14.104], [8.684, 7.233, 14.104], [8.68, 1.497, 14.137], [6.63, 8.723, 14.347], [2.226, 1.695, 15.318], [2.219, 6.923, 15.357], [6.581, 2.101, 15.591], [6.588, 6.605, 15.612], [4.331, 5.509, 15.772], [0.091, 5.469, 15.81], [4.296, 3.102, 15.924], [0.132, 3.066, 16.077], [0.021, 8.686, 16.829], [4.436, 8.7, 16.843], [2.225, 4.404, 16.688], [6.578, 4.362, 16.723], [2.235, 6.585, 17.986], [6.602, 6.532, 18.142], [2.226, 2.15, 17.911], [6.614, 2.179, 18.112], [0.071, 4.377, 19.149], [4.385, 4.364, 19.085], [2.243, 8.749, 19.387], [6.594, 8.738, 19.511], [0.056, 1.382, 19.583], [4.412, 1.375, 19.613], [0.056, 7.35, 19.598], [4.411, 7.35, 19.618], [2.229, 2.201, 20.786], [6.61, 2.231, 20.812], [2.231, 6.547, 20.804], [6.608, 6.523, 20.834], [0.054, 8.744, 22.358], [4.423, 8.743, 22.432], [2.238, 4.366, 22.257], [6.607, 4.369, 22.296], [0.059, 5.722, 22.021], [4.412, 5.72, 21.933], [0.058, 3.026, 22.014], [4.414, 3.023, 21.928], [2.234, 6.603, 23.568], [6.611, 6.597, 23.575], [2.233, 2.138, 23.571], [6.611, 2.145, 23.575]]}}, {"contact_face": "(0001)", "contact_strains_percent": [-3.3, -7.0], "area_angstrom2": 114.6, "formula": "Al42La20Sb48Zn73", "electron_barrier_eV": 0.5, "hole_barrier_eV": 1.07, "interface_energy_J_per_m2": 0.04, "rough_electron_barriers_at_the_semiconductors_upper_and_lower_faces_from_the_field_in_its_middle_eV": [0.24, 0.77], "k_mesh": [4, 2, 1], "largest_force_eV_per_angstrom": 0.038, "relaxation_settled": true, "thickest_mixed_layer_angstrom": 0.0, "contact_atoms": 93, "contact_atoms_over_3.6_angstrom_from_the_semiconductors": 72, "structure_from_the_learned_potential": {"lattice_angstrom": [[-8.74, 0.0, 0.0], [-4.37, -13.11, 0.0], [4.356, 6.163, 37.944]], "species": ["Zn", "Zn", "Zn", "Zn", "Zn", "Zn", "Zn", "Zn", "Zn", "Zn", "Zn", "Zn", "Zn", "Zn", "Zn", "Zn", "Zn", "La", "La", "La", "La", "La", "Sb", "Sb", "Sb", "Sb", "Sb", "Sb", "Al", "Al", "Al", "Al", "Al", "Al", "Sb", "Sb", "Sb", "Sb", "Sb", "Sb", "Al", "Al", "Al", "Al", "Al", "Al", "Sb", "Sb", "Sb", "Sb", "Sb", "Sb", "Al", "Al", "Al", "Al", "Al", "Al", "Sb", "Sb", "Sb", "Sb", "Sb", "Sb", "Al", "Al", "Al", "Al", "Al", "Al", "Sb", "Sb", "Sb", "Sb", "Sb", "Sb", "Al", "Al", "Al", "Al", "Al", "Al", "Sb", "Sb", "Sb", "Sb", "Sb", "Sb", "Al", "Al", "Al", "Al", "Al", "Al", "Sb", "Sb", "Sb", "Sb", "Sb", "Sb", "Al", "Al", "Al", "Al", "Al", "Al", "Sb", "Sb", "Sb", "Sb", "Sb", "Sb", "La", "La", "La", "La", "La", "Zn", "Zn", "Zn", "Zn", "Zn", "Zn", "Zn", "Zn", "Zn", "Zn", "Zn", "Zn", "Zn", "Zn", "Zn", "Zn", "Zn", "Zn", "Zn", "Zn", "Zn", "Zn", "Zn", "Zn", "Zn", "Zn", "La", "La", "La", "La", "La", "Zn", "Zn", "Zn", "Zn", "Zn", "Zn", "Zn", "Zn", "Zn", "Zn", "Zn", "Zn", "Zn", "Zn", "Zn", "Zn", "Zn", "Zn", "Zn", "Zn", "Zn", "Zn", "Zn", "Zn", "Zn", "La", "La", "La", "La", "La", "Zn", "Zn", "Zn", "Zn", "Zn"], "cartesian_positions_angstrom": [[-8.737, -11.173, -13.905], [-8.738, -5.847, -13.806], [-8.732, -0.537, -13.775], [-2.174, -1.972, -13.69], [-6.553, -1.971, -13.695], [-4.367, -8.531, -13.635], [-6.557, -7.171, -13.583], [-10.916, -7.171, -13.583], [-6.534, -9.868, -13.601], [-10.939, -9.868, -13.597], [-4.366, -3.33, -13.509], [-6.534, -12.433, -13.412], [-10.934, -12.435, -13.391], [-6.608, -4.555, -13.196], [-2.129, -4.555, -13.194], [-8.737, -8.596, -13.064], [-4.361, -0.717, -12.866], [-4.37, -10.961, -11.342], [-4.368, -6.398, -11.259], [-8.736, -2.287, -11.295], [-8.737, -6.525, -10.858], [-8.737, -10.908, -10.917], [-2.196, -0.106, -10.252], [-6.543, -0.102, -10.25], [-6.489, -8.725, -10.055], [-10.988, -8.726, -10.06], [-2.204, -4.272, -10.115], [-6.532, -4.273, -10.111], [-13.108, -13.084, -8.582], [-4.367, -0.14, -8.581], [-4.367, -4.287, -8.502], [-8.738, -4.319, -8.46], [-4.366, -8.735, -8.388], [-8.738, -8.768, -8.394], [-8.74, -6.533, -6.954], [-8.74, -2.128, -6.975], [-4.369, -6.494, -6.967], [-4.37, -2.183, -6.926], [-8.739, -11.029, -6.998], [-4.37, -10.961, -6.953], [-6.555, -10.925, -5.408], [-6.555, -6.555, -5.408], [-10.925, -10.925, -5.408], [-2.185, -6.555, -5.408], [-2.185, -2.185, -5.408], [-6.555, -2.185, -5.408], [-6.555, -8.74, -3.863], [-6.555, -4.37, -3.863], [-10.925, -8.74, -3.863], [-2.185, -4.37, -3.863], [-6.555, -13.11, -3.863], [-10.925, -13.11, -3.863], [0.0, 0.0, -2.318], [-4.37, -8.74, -2.318], [-4.37, 0.0, -2.318], [-8.74, -8.74, -2.318], [-8.74, -4.37, -2.318], [-4.37, -4.37, -2.318], [-4.37, -10.925, -0.772], [-4.37, -6.555, -0.772], [-8.74, -10.925, -0.772], [-8.74, -6.555, -0.772], [-8.74, -2.185, -0.772], [-4.37, -2.185, -0.772], [-6.555, -2.185, 0.772], [-10.925, -10.925, 0.772], [-2.185, -2.185, 0.772], [-6.555, -10.925, 0.772], [-6.555, -6.555, 0.772], [-10.925, -6.555, 0.772], [-10.925, -13.11, 2.318], [-10.925, -8.74, 2.318], [-6.555, -13.11, 2.318], [-6.555, -8.74, 2.318], [-6.555, -4.37, 2.318], [-2.185, -4.37, 2.318], [-4.37, -4.37, 3.863], [-4.37, 0.0, 3.863], [-8.74, -4.37, 3.863], [0.0, 0.0, 3.863], [-4.37, -8.74, 3.863], [-8.74, -8.74, 3.863], [-4.37, -2.185, 5.408], [-8.74, -10.925, 5.408], [-8.74, -2.185, 5.408], [-4.37, -10.925, 5.408], [-4.37, -6.555, 5.408], [-8.74, -6.555, 5.408], [-2.186, -6.582, 6.948], [-2.196, -2.194, 6.938], [-6.554, -6.554, 6.913], [-6.546, -2.164, 6.934], [-10.924, -10.9, 6.942], [-6.56, -10.944, 6.91], [-6.553, -8.752, 8.416], [-2.206, -0.004, 8.495], [-6.527, -4.361, 8.481], [-10.91, -13.09, 8.508], [-2.196, -4.382, 8.516], [-10.915, -8.745, 8.544], [-4.44, -8.792, 9.974], [-8.714, -4.342, 9.974], [-0.01, -0.022, 9.981], [-8.656, -8.703, 9.995], [-8.735, -13.027, 10.051], [-4.38, -4.437, 10.05], [-4.343, -10.933, 11.594], [-8.74, -6.526, 11.599], [-8.725, -2.18, 11.652], [-4.37, -2.143, 11.666], [-4.515, -6.71, 11.69], [-8.593, -10.823, 11.706], [-2.272, -4.425, 12.594], [-10.89, -8.714, 12.608], [-6.514, -4.335, 12.653], [-10.879, -13.036, 12.711], [-2.148, -0.056, 12.746], [-6.274, -10.018, 13.241], [-6.876, -7.568, 13.255], [-4.44, -7.345, 14.501], [-4.37, -2.287, 14.54], [-8.75, -10.392, 14.54], [-8.771, -4.982, 14.678], [-8.749, -2.252, 14.674], [-4.339, -10.248, 15.19], [-4.382, -4.83, 15.292], [-8.74, -12.89, 15.334], [-8.804, -7.595, 15.355], [-2.206, -6.25, 15.372], [-6.593, -6.17, 15.456], [-6.536, -11.538, 15.453], [-10.943, -11.519, 15.465], [-6.562, -8.866, 15.481], [-6.61, -1.061, 15.541], [-2.14, -3.586, 15.562], [-6.627, -3.562, 15.599], [-2.141, -1.078, 15.582], [-10.956, -8.904, 15.598], [-7.347, -2.328, 17.723], [-7.337, -12.802, 17.67], [-11.699, -10.223, 17.688], [-7.346, -7.548, 17.624], [-2.975, -4.967, 17.635], [-8.758, -4.954, 17.792], [-4.373, -2.324, 17.795], [-4.37, -12.83, 17.605], [-8.732, -10.18, 17.742], [-4.394, -7.568, 17.705], [-1.402, -2.336, 17.719], [-10.144, -12.798, 17.676], [-5.764, -10.224, 17.62], [-10.19, -7.551, 17.68], [-5.794, -4.944, 17.657], [-8.748, -2.308, 19.9], [-8.744, -12.798, 19.865], [-4.381, -10.192, 19.846], [-8.749, -7.592, 19.85], [-4.38, -4.962, 19.813], [-6.576, -3.638, 19.88], [-2.162, -0.989, 19.881], [-10.942, -11.505, 19.898], [-6.57, -8.893, 19.835], [-2.195, -6.273, 19.86], [-2.184, -3.638, 19.877], [-6.588, -0.991, 19.883], [-6.55, -11.505, 19.888], [-10.926, -8.896, 19.876], [-6.569, -6.272, 19.857], [-7.322, -2.315, 22.098], [-7.298, -12.812, 22.032], [-11.703, -10.212, 22.066], [-7.313, -7.567, 22.018], [-2.929, -4.971, 21.973], [-8.746, -4.946, 22.121], [-4.376, -2.334, 21.914], [-4.378, -12.798, 22.249], [-8.747, -10.194, 22.197], [-4.38, -7.588, 22.011], [-1.434, -2.313, 22.096], [-10.197, -12.81, 22.03], [-5.796, -10.207, 22.05], [-10.186, -7.56, 22.032], [-5.827, -4.967, 21.974]]}, "structure_relaxed_in_r2scan": {"lattice_angstrom": [[-8.74, 0.0, 0.0], [-4.37, -13.11, 0.0], [4.368, 6.187, 38.155]], "species": ["Zn", "Zn", "Zn", "Zn", "Zn", "Zn", "Zn", "Zn", "Zn", "Zn", "Zn", "Zn", "Zn", "Zn", "Zn", "Zn", "Zn", "La", "La", "La", "La", "La", "Sb", "Sb", "Sb", "Sb", "Sb", "Sb", "Al", "Al", "Al", "Al", "Al", "Al", "Sb", "Sb", "Sb", "Sb", "Sb", "Sb", "Al", "Al", "Al", "Al", "Al", "Al", "Sb", "Sb", "Sb", "Sb", "Sb", "Sb", "Al", "Al", "Al", "Al", "Al", "Al", "Sb", "Sb", "Sb", "Sb", "Sb", "Sb", "Al", "Al", "Al", "Al", "Al", "Al", "Sb", "Sb", "Sb", "Sb", "Sb", "Sb", "Al", "Al", "Al", "Al", "Al", "Al", "Sb", "Sb", "Sb", "Sb", "Sb", "Sb", "Al", "Al", "Al", "Al", "Al", "Al", "Sb", "Sb", "Sb", "Sb", "Sb", "Sb", "Al", "Al", "Al", "Al", "Al", "Al", "Sb", "Sb", "Sb", "Sb", "Sb", "Sb", "La", "La", "La", "La", "La", "Zn", "Zn", "Zn", "Zn", "Zn", "Zn", "Zn", "Zn", "Zn", "Zn", "Zn", "Zn", "Zn", "Zn", "Zn", "Zn", "Zn", "Zn", "Zn", "Zn", "Zn", "Zn", "Zn", "Zn", "Zn", "Zn", "La", "La", "La", "La", "La", "Zn", "Zn", "Zn", "Zn", "Zn", "Zn", "Zn", "Zn", "Zn", "Zn", "Zn", "Zn", "Zn", "Zn", "Zn", "Zn", "Zn", "Zn", "Zn", "Zn", "Zn", "Zn", "Zn", "Zn", "Zn", "La", "La", "La", "La", "La", "Zn", "Zn", "Zn", "Zn", "Zn"], "cartesian_positions_angstrom": [[-8.75, -11.172, -14.04], [-8.737, -5.852, -13.94], [-8.737, -0.527, -13.899], [-2.182, -1.949, -13.839], [-6.561, -1.951, -13.85], [-4.37, -8.54, -13.762], [-6.573, -7.194, -13.749], [-10.906, -7.194, -13.742], [-6.547, -9.86, -13.75], [-10.95, -9.866, -13.767], [-4.373, -3.318, -13.66], [-6.548, -12.424, -13.612], [-10.931, -12.432, -13.568], [-6.587, -4.579, -13.456], [-2.148, -4.574, -13.49], [-8.743, -8.618, -13.112], [-4.363, -0.709, -13.094], [-4.374, -10.965, -11.492], [-4.369, -6.355, -11.441], [-8.741, -2.316, -11.445], [-8.738, -6.536, -10.998], [-8.734, -10.909, -11.047], [-2.144, -0.092, -10.172], [-6.594, -0.091, -10.18], [-6.466, -8.719, -10.064], [-11.008, -8.724, -10.077], [-2.177, -4.291, -10.046], [-6.559, -4.284, -10.051], [-13.108, -13.071, -8.514], [-4.371, -0.125, -8.593], [-4.368, -4.296, -8.494], [-8.737, -4.351, -8.422], [-4.366, -8.72, -8.375], [-8.74, -8.767, -8.422], [-8.74, -6.566, -6.929], [-8.74, -2.145, -6.935], [-4.37, -6.49, -6.929], [-4.371, -2.174, -6.921], [-8.74, -11.014, -6.994], [-4.369, -10.933, -6.905], [-6.555, -10.925, -5.408], [-6.555, -6.555, -5.408], [-10.925, -10.925, -5.408], [-2.185, -6.555, -5.408], [-2.185, -2.185, -5.408], [-6.555, -2.185, -5.408], [-6.555, -8.74, -3.863], [-6.555, -4.37, -3.863], [-10.925, -8.74, -3.863], [-2.185, -4.37, -3.863], [-6.555, -13.11, -3.863], [-10.925, -13.11, -3.863], [0.0, 0.0, -2.318], [-4.37, -8.74, -2.318], [-4.37, 0.0, -2.318], [-8.74, -8.74, -2.318], [-8.74, -4.37, -2.318], [-4.37, -4.37, -2.318], [-4.37, -10.925, -0.772], [-4.37, -6.555, -0.772], [-8.74, -10.925, -0.772], [-8.74, -6.555, -0.772], [-8.74, -2.185, -0.772], [-4.37, -2.185, -0.772], [-6.555, -2.185, 0.772], [-10.925, -10.925, 0.772], [-2.185, -2.185, 0.772], [-6.555, -10.925, 0.772], [-6.555, -6.555, 0.772], [-10.925, -6.555, 0.772], [-10.925, -13.11, 2.318], [-10.925, -8.74, 2.318], [-6.555, -13.11, 2.318], [-6.555, -8.74, 2.318], [-6.555, -4.37, 2.318], [-2.185, -4.37, 2.318], [-4.37, -4.37, 3.863], [-4.37, 0.0, 3.863], [-8.74, -4.37, 3.863], [0.0, 0.0, 3.863], [-4.37, -8.74, 3.863], [-8.74, -8.74, 3.863], [-4.37, -2.185, 5.408], [-8.74, -10.925, 5.408], [-8.74, -2.185, 5.408], [-4.37, -10.925, 5.408], [-4.37, -6.555, 5.408], [-8.74, -6.555, 5.408], [-2.186, -6.602, 6.959], [-2.195, -2.203, 6.945], [-6.552, -6.56, 6.927], [-6.546, -2.184, 6.944], [-10.926, -10.909, 6.95], [-6.558, -10.955, 6.918], [-6.555, -8.766, 8.411], [-2.224, -0.018, 8.481], [-6.523, -4.377, 8.485], [-10.91, -13.107, 8.484], [-2.198, -4.397, 8.492], [-10.924, -8.764, 8.541], [-4.455, -8.801, 9.999], [-8.727, -4.389, 9.973], [-0.014, -0.031, 9.957], [-8.653, -8.752, 10.003], [-8.751, -13.069, 10.065], [-4.364, -4.409, 10.062], [-4.35, -10.96, 11.561], [-8.736, -6.588, 11.568], [-8.726, -2.192, 11.609], [-4.371, -2.159, 11.672], [-4.481, -6.706, 11.683], [-8.619, -10.885, 11.701], [-2.223, -4.45, 12.635], [-10.894, -8.745, 12.625], [-6.546, -4.367, 12.653], [-10.907, -13.089, 12.779], [-2.138, -0.102, 12.787], [-6.318, -10.033, 13.205], [-6.804, -7.596, 13.199], [-4.4, -7.332, 14.536], [-4.373, -2.289, 14.559], [-8.755, -10.37, 14.594], [-8.763, -4.908, 14.663], [-8.746, -2.194, 14.722], [-4.337, -10.253, 15.205], [-4.372, -4.813, 15.3], [-8.741, -12.893, 15.314], [-8.798, -7.516, 15.336], [-2.201, -6.22, 15.416], [-6.591, -6.167, 15.433], [-6.548, -11.507, 15.457], [-10.924, -11.501, 15.494], [-6.576, -8.855, 15.465], [-6.606, -1.046, 15.614], [-2.135, -3.546, 15.611], [-6.616, -3.541, 15.623], [-2.148, -1.048, 15.627], [-10.94, -8.888, 15.627], [-7.348, -2.31, 17.767], [-7.351, -12.767, 17.695], [-11.703, -10.222, 17.695], [-7.342, -7.517, 17.608], [-2.983, -4.949, 17.651], [-8.753, -4.921, 17.865], [-4.368, -2.299, 17.865], [-4.373, -12.819, 17.612], [-8.736, -10.147, 17.829], [-4.39, -7.564, 17.792], [-1.398, -2.312, 17.767], [-10.135, -12.769, 17.706], [-5.774, -10.209, 17.609], [-10.173, -7.512, 17.67], [-5.778, -4.936, 17.657], [-8.744, -2.31, 19.943], [-8.743, -12.766, 19.914], [-4.378, -10.2, 19.871], [-8.748, -7.547, 19.878], [-4.379, -4.942, 19.858], [-6.561, -3.609, 19.926], [-2.161, -0.978, 19.929], [-10.936, -11.48, 19.937], [-6.568, -8.875, 19.854], [-2.204, -6.262, 19.892], [-2.189, -3.616, 19.923], [-6.589, -0.974, 19.926], [-6.546, -11.485, 19.922], [-10.931, -8.87, 19.897], [-6.559, -6.257, 19.888], [-7.328, -2.284, 22.171], [-7.299, -12.789, 22.07], [-11.69, -10.188, 22.133], [-7.314, -7.541, 22.067], [-2.926, -4.961, 22.028], [-8.741, -4.928, 22.116], [-4.379, -2.323, 21.976], [-4.374, -12.769, 22.28], [-8.746, -10.168, 22.244], [-4.38, -7.58, 21.986], [-1.426, -2.292, 22.172], [-10.191, -12.792, 22.074], [-5.801, -10.194, 22.109], [-10.186, -7.538, 22.092], [-5.821, -4.966, 22.023]]}}, {"contact_face": "(11-21)", "contact_strains_percent": [4.0, -2.3], "area_angstrom2": 95.5, "formula": "Al40La15Sb46Zn53", "electron_barrier_eV": 0.7, "hole_barrier_eV": 0.87, "interface_energy_J_per_m2": 0.36, "rough_electron_barriers_at_the_semiconductors_upper_and_lower_faces_from_the_field_in_its_middle_eV": [0.55, 0.85], "k_mesh": [4, 4, 1], "largest_force_eV_per_angstrom": 0.083, "relaxation_settled": true, "thickest_mixed_layer_angstrom": 1.5, "contact_atoms": 68, "contact_atoms_over_3.6_angstrom_from_the_semiconductors": 44, "structure_from_the_learned_potential": {"lattice_angstrom": [[4.37, 8.74, 0.0], [-8.74, 4.37, 0.0], [1.652, 1.624, 39.757]], "species": ["Zn", "Zn", "Zn", "Zn", "Zn", "La", "Zn", "Zn", "La", "Zn", "Zn", "Zn", "Zn", "Zn", "La", "Zn", "Zn", "La", "Zn", "Zn", "Zn", "Zn", "Sb", "Sb", "La", "Al", "Sb", "Sb", "Sb", "Al", "La", "Al", "Al", "Al", "Sb", "Sb", "Sb", "Sb", "Sb", "Al", "Al", "Al", "Al", "Al", "Sb", "Sb", "Sb", "Sb", "Sb", "Al", "Al", "Al", "Al", "Al", "Sb", "Sb", "Sb", "Sb", "Sb", "Al", "Al", "Al", "Al", "Al", "Sb", "Sb", "Sb", "Sb", "Sb", "Al", "Al", "Al", "Al", "Al", "Sb", "Sb", "Sb", "Sb", "Sb", "Al", "Al", "Al", "Al", "Al", "Sb", "Sb", "Sb", "Sb", "Sb", "Al", "Al", "Al", "Al", "Al", "Sb", "Sb", "Sb", "Sb", "Sb", "Al", "Al", "Al", "Al", "Al", "Sb", "Sb", "Sb", "Sb", "Sb", "Sb", "La", "La", "Zn", "La", "Zn", "Zn", "Zn", "Zn", "La", "Zn", "Zn", "Zn", "Zn", "Zn", "La", "Zn", "Zn", "Zn", "Zn", "Zn", "La", "La", "Zn", "Zn", "Zn", "Zn", "Zn", "Zn", "Zn", "Zn", "Zn", "Zn", "La", "La", "Zn", "Zn", "Zn", "Zn", "Zn", "Zn", "Zn", "Zn", "Zn", "Zn"], "cartesian_positions_angstrom": [[-5.747, 7.274, -17.751], [0.718, 9.305, -17.777], [0.404, 3.171, -17.731], [-4.36, 10.143, -17.71], [-2.13, 3.611, -17.706], [-7.221, 4.318, -17.677], [-1.841, 9.764, -17.676], [2.491, 7.499, -17.631], [-0.632, 6.439, -17.621], [-3.993, 5.436, -17.59], [-4.502, 2.945, -16.836], [2.173, 5.075, -16.435], [-0.474, 9.033, -15.59], [-6.97, 6.933, -15.565], [-1.661, 1.355, -15.554], [-2.67, 4.781, -15.468], [-4.881, 11.366, -15.461], [-3.633, 8.076, -15.421], [-0.115, 4.227, -15.404], [-2.147, 10.992, -15.334], [-5.255, 5.064, -15.221], [-7.663, 4.552, -14.575], [-0.907, 6.496, -14.056], [-3.68, 3.021, -13.629], [2.053, 5.208, -13.151], [3.315, 8.196, -13.086], [0.127, 2.392, -13.02], [-3.52, 10.388, -12.991], [-4.837, 6.627, -12.902], [-6.118, 3.853, -12.666], [-0.269, 9.1, -12.399], [-2.474, 6.546, -11.665], [-2.067, 2.381, -11.487], [-6.725, 6.742, -11.052], [2.23, 8.638, -10.32], [-2.265, 8.759, -10.048], [-6.545, 4.326, -10.026], [-2.151, 4.508, -9.973], [2.158, 4.739, -9.941], [-0.01, 8.682, -8.583], [4.327, 8.68, -8.556], [-4.364, 4.367, -8.474], [-4.414, 8.728, -8.458], [0.021, 4.41, -8.418], [-4.353, 2.138, -7.003], [-4.376, 6.545, -6.937], [-4.372, 10.923, -6.949], [-0.01, 2.145, -6.997], [0.009, 6.588, -6.923], [2.185, 6.555, -5.408], [-2.185, 2.185, -5.408], [-2.185, 6.555, -5.408], [-2.185, 10.925, -5.408], [-6.555, 6.555, -5.408], [2.185, 8.74, -3.863], [-2.185, 4.37, -3.863], [-2.185, 8.74, -3.863], [-6.555, 4.37, -3.863], [2.185, 4.37, -3.863], [-4.37, 8.74, -2.318], [0.0, 0.0, -2.318], [0.0, 4.37, -2.318], [0.0, 8.74, -2.318], [-4.37, 4.37, -2.318], [-4.37, 10.925, -0.772], [0.0, 2.185, -0.772], [0.0, 6.555, -0.772], [-4.37, 2.185, -0.772], [-4.37, 6.555, -0.772], [-2.185, 6.555, 0.772], [-2.185, 10.925, 0.772], [-6.555, 6.555, 0.772], [2.185, 6.555, 0.772], [-2.185, 2.185, 0.772], [-2.185, 8.74, 2.318], [-6.555, 4.37, 2.318], [2.185, 4.37, 2.318], [2.185, 8.74, 2.318], [-2.185, 4.37, 2.318], [0.0, 4.37, 3.863], [0.0, 8.74, 3.863], [-4.37, 4.37, 3.863], [-4.37, 8.74, 3.863], [-4.37, 13.11, 3.863], [0.0, 6.555, 5.408], [-4.37, 2.185, 5.408], [-4.37, 6.555, 5.408], [-4.37, 10.925, 5.408], [0.0, 2.185, 5.408], [-6.565, 6.557, 7.024], [2.202, 6.548, 6.947], [-2.186, 2.185, 6.899], [-2.181, 6.575, 6.88], [-2.204, 10.921, 6.952], [-2.16, 4.396, 8.396], [2.101, 8.762, 8.436], [-2.126, 8.702, 8.446], [-6.6, 4.316, 8.605], [-6.507, 8.791, 8.62], [-4.27, 4.236, 9.974], [-0.191, 0.201, 10.028], [-4.192, 8.434, 10.054], [-0.078, 4.595, 10.027], [-0.013, 8.73, 10.069], [0.061, 2.392, 11.597], [-4.231, 2.154, 11.618], [-4.506, 6.278, 11.705], [-0.198, 6.671, 11.783], [3.001, 7.656, 12.117], [-3.148, 9.802, 12.127], [-6.756, 4.094, 12.343], [-6.404, 8.928, 12.375], [-2.092, 1.279, 13.003], [-2.13, 4.324, 13.007], [-2.494, 7.416, 13.114], [-4.472, 10.939, 14.2], [0.818, 2.552, 14.324], [-1.29, 9.369, 14.357], [1.414, 7.74, 15.093], [-3.98, 2.451, 15.124], [-3.669, 8.634, 15.222], [0.054, 4.879, 15.231], [-8.244, 4.602, 15.285], [-2.108, 11.589, 15.338], [-5.052, 5.784, 15.313], [-1.479, 1.939, 15.337], [-6.167, 8.88, 15.381], [-1.771, 6.733, 15.379], [-4.355, 10.791, 16.676], [-2.278, 4.226, 16.372], [-1.573, 9.356, 17.56], [0.58, 2.795, 17.572], [-0.5, 6.094, 17.53], [-7.061, 3.94, 17.603], [3.455, 8.7, 17.446], [-3.037, 6.47, 17.613], [-2.747, 1.717, 17.536], [-4.856, 8.28, 17.558], [2.006, 5.698, 17.556], [-4.549, 3.526, 17.539], [1.222, 7.957, 18.652], [-5.337, 5.783, 18.686], [-4.721, 10.957, 19.802], [-2.485, 4.349, 19.777], [-3.581, 7.656, 19.823], [-1.392, 1.062, 19.757], [0.458, 10.208, 19.837], [-6.124, 8.046, 19.793], [-5.778, 3.263, 19.817], [0.781, 5.465, 19.805], [-1.05, 7.23, 19.857], [-7.612, 5.048, 19.866], [-1.826, 9.511, 20.927], [0.307, 2.955, 20.893]]}, "structure_relaxed_in_r2scan": {"lattice_angstrom": [[4.37, 8.74, 0.0], [-8.74, 4.37, 0.0], [1.615, 1.606, 39.817]], "species": ["Zn", "Zn", "Zn", "Zn", "Zn", "La", "Zn", "Zn", "La", "Zn", "Zn", "Zn", "Zn", "Zn", "La", "Zn", "Zn", "La", "Zn", "Zn", "Zn", "Zn", "Sb", "Sb", "La", "Al", "Sb", "Sb", "Sb", "Al", "La", "Al", "Al", "Al", "Sb", "Sb", "Sb", "Sb", "Sb", "Al", "Al", "Al", "Al", "Al", "Sb", "Sb", "Sb", "Sb", "Sb", "Al", "Al", "Al", "Al", "Al", "Sb", "Sb", "Sb", "Sb", "Sb", "Al", "Al", "Al", "Al", "Al", "Sb", "Sb", "Sb", "Sb", "Sb", "Al", "Al", "Al", "Al", "Al", "Sb", "Sb", "Sb", "Sb", "Sb", "Al", "Al", "Al", "Al", "Al", "Sb", "Sb", "Sb", "Sb", "Sb", "Al", "Al", "Al", "Al", "Al", "Sb", "Sb", "Sb", "Sb", "Sb", "Al", "Al", "Al", "Al", "Al", "Sb", "Sb", "Sb", "Sb", "Sb", "Sb", "La", "La", "Zn", "La", "Zn", "Zn", "Zn", "Zn", "La", "Zn", "Zn", "Zn", "Zn", "Zn", "La", "Zn", "Zn", "Zn", "Zn", "Zn", "La", "La", "Zn", "Zn", "Zn", "Zn", "Zn", "Zn", "Zn", "Zn", "Zn", "Zn", "La", "La", "Zn", "Zn", "Zn", "Zn", "Zn", "Zn", "Zn", "Zn", "Zn", "Zn"], "cartesian_positions_angstrom": [[-5.701, 7.29, -17.769], [0.731, 9.281, -17.822], [0.413, 3.179, -17.75], [-4.328, 10.178, -17.741], [-2.096, 3.664, -17.728], [-7.209, 4.359, -17.693], [-1.809, 9.788, -17.764], [2.538, 7.543, -17.708], [-0.601, 6.479, -17.641], [-3.958, 5.448, -17.587], [-4.48, 2.948, -16.874], [2.221, 5.058, -16.465], [-0.53, 9.093, -15.651], [-6.993, 6.933, -15.604], [-1.664, 1.356, -15.608], [-2.652, 4.801, -15.443], [-4.903, 11.354, -15.498], [-3.618, 8.112, -15.405], [-0.104, 4.23, -15.429], [-2.227, 10.974, -15.414], [-5.233, 5.113, -15.202], [-7.654, 4.524, -14.633], [-0.895, 6.432, -13.965], [-3.627, 3.037, -13.622], [2.078, 5.194, -13.172], [3.244, 8.222, -13.145], [0.138, 2.241, -12.972], [-3.511, 10.503, -12.977], [-4.828, 6.658, -12.871], [-6.053, 3.891, -12.693], [-0.34, 9.136, -12.461], [-2.476, 6.542, -11.626], [-2.068, 2.348, -11.478], [-6.71, 6.692, -11.028], [2.139, 8.657, -10.252], [-2.239, 8.757, -10.008], [-6.536, 4.273, -10.013], [-2.15, 4.485, -9.955], [2.15, 4.707, -9.935], [-0.013, 8.686, -8.534], [4.293, 8.686, -8.58], [-4.366, 4.364, -8.458], [-4.407, 8.72, -8.469], [0.023, 4.402, -8.406], [-4.364, 2.144, -6.965], [-4.377, 6.546, -6.927], [-4.376, 10.923, -6.951], [-0.008, 2.135, -6.983], [0.006, 6.576, -6.894], [2.185, 6.555, -5.408], [-2.185, 2.185, -5.408], [-2.185, 6.555, -5.408], [-2.185, 10.925, -5.408], [-6.555, 6.555, -5.408], [2.185, 8.74, -3.863], [-2.185, 4.37, -3.863], [-2.185, 8.74, -3.863], [-6.555, 4.37, -3.863], [2.185, 4.37, -3.863], [-4.37, 8.74, -2.318], [0.0, 0.0, -2.318], [0.0, 4.37, -2.318], [0.0, 8.74, -2.318], [-4.37, 4.37, -2.318], [-4.37, 10.925, -0.772], [0.0, 2.185, -0.772], [0.0, 6.555, -0.772], [-4.37, 2.185, -0.772], [-4.37, 6.555, -0.772], [-2.185, 6.555, 0.772], [-2.185, 10.925, 0.772], [-6.555, 6.555, 0.772], [2.185, 6.555, 0.772], [-2.185, 2.185, 0.772], [-2.185, 8.74, 2.318], [-6.555, 4.37, 2.318], [2.185, 4.37, 2.318], [2.185, 8.74, 2.318], [-2.185, 4.37, 2.318], [0.0, 4.37, 3.863], [0.0, 8.74, 3.863], [-4.37, 4.37, 3.863], [-4.37, 8.74, 3.863], [-4.37, 13.11, 3.863], [0.0, 6.555, 5.408], [-4.37, 2.185, 5.408], [-4.37, 6.555, 5.408], [-4.37, 10.925, 5.408], [0.0, 2.185, 5.408], [-6.559, 6.57, 7.019], [2.206, 6.553, 6.963], [-2.187, 2.185, 6.9], [-2.178, 6.572, 6.886], [-2.206, 10.921, 6.956], [-2.165, 4.392, 8.374], [2.118, 8.774, 8.437], [-2.118, 8.701, 8.443], [-6.601, 4.336, 8.551], [-6.478, 8.788, 8.605], [-4.292, 4.244, 9.939], [-0.16, 0.181, 10.024], [-4.164, 8.443, 10.074], [-0.07, 4.573, 9.985], [0.002, 8.746, 10.083], [0.058, 2.394, 11.579], [-4.213, 2.188, 11.584], [-4.48, 6.27, 11.67], [-0.18, 6.638, 11.719], [3.004, 7.641, 12.055], [-3.108, 9.814, 12.141], [-6.744, 4.132, 12.401], [-6.396, 8.928, 12.337], [-2.082, 1.26, 12.977], [-2.112, 4.332, 13.033], [-2.435, 7.427, 13.083], [-4.51, 10.928, 14.187], [0.833, 2.58, 14.332], [-1.282, 9.333, 14.496], [1.419, 7.741, 15.095], [-3.998, 2.471, 15.166], [-3.697, 8.634, 15.191], [0.064, 4.895, 15.248], [-8.263, 4.607, 15.297], [-2.133, 11.593, 15.333], [-5.047, 5.763, 15.349], [-1.486, 1.947, 15.33], [-6.178, 8.868, 15.362], [-1.796, 6.738, 15.387], [-4.361, 10.775, 16.685], [-2.289, 4.228, 16.392], [-1.628, 9.355, 17.638], [0.546, 2.781, 17.655], [-0.497, 6.108, 17.542], [-7.08, 3.918, 17.631], [3.442, 8.692, 17.445], [-3.019, 6.464, 17.649], [-2.762, 1.704, 17.549], [-4.892, 8.25, 17.57], [1.992, 5.695, 17.542], [-4.56, 3.533, 17.577], [1.219, 7.955, 18.648], [-5.312, 5.79, 18.729], [-4.745, 10.955, 19.841], [-2.486, 4.335, 19.848], [-3.595, 7.642, 19.853], [-1.412, 1.048, 19.775], [0.442, 10.205, 19.83], [-6.125, 8.041, 19.826], [-5.779, 3.287, 19.84], [0.799, 5.486, 19.848], [-1.048, 7.231, 19.889], [-7.614, 5.025, 19.884], [-1.838, 9.496, 20.988], [0.308, 2.948, 20.949]]}}], "notes_on_the_results": {"notes": ["in cells 1, 2 and 3 the two interfaces together are rich in the semiconductor's anions, as the search could choose among a face's endings and add atoms; a real contact with fewer to draw on could have another barrier", "in 1 of its 3 cells the two crystals have mixed, so the interface isn't abrupt: the barrier there is that of the mixed layer found, and not of the contact's own crystal and face, and the interface energy includes the heat of that reaction, as far as this thin cell and short search let it go", "the search could add or remove atoms at the chemical potentials given, as if from a reservoir, and the interface energy includes what that gained; had the two crystals been their only source, with pure elements left over, the same cells would give 0.66 J/m², or less if those elements reacted in turn"]}, "run_times": ["structure search with the learned potential PET-MAD, 3 runs (125 to 183 atoms): 641 to 1,059 s each on 16 vCPUs (AMD EPYC).", "r²SCAN relaxation in our DFT code, 2 runs (125 to 154 atoms): 116 to 159 s each on 16 vCPUs (AMD EPYC).", "r²SCAN single point in our DFT code (125 atoms): 1,657 s on 16 vCPUs (Intel Xeon).", "r²SCAN relaxation in our DFT code (183 atoms): 275 s on 60 vCPUs (AMD EPYC).", "r²SCAN single point in our DFT code, 2 runs (154 to 183 atoms): 105 to 149 s each on 60 vCPUs (AMD EPYC)."]}